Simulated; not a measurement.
{"formula": "AgCoI4", "space_group": "I-4", "property": "relaxed structure and formation energy", "method": {"name": "r²SCAN+U+rVV10 (U = 2.3 eV on Co)", "program": "dft", "known_error": "On oxides and halides with a U in our tests, it missed measured formation enthalpies by 0.03 eV per atom and volumes by 2% on average. Its competing phases and elements may have used any of our builds. Put on one zero, their energies agreed within 0.13 meV per atom in nine of ten, but about one magnetic run in fifty ended in another state."}, "notes": ["A learned potential took the relaxation's first steps, and DFT finished it. No distortion of lower symmetry was looked for, except any that an order of spins or orbitals brings, so the crystal may be unstable against one.", "The values with spin–orbit coupling rest on a further run, with no atom moved and the spins started along c. All the others leave it out.", "The hull is built from a list of measured and predicted phases of these elements, in the same method. Most of those were relaxed by a learned potential and then loosely by DFT, which in a few left the potential's cell as it was.", "The energies of the metals with a U, and of O₂, F₂ and Cl₂, each have a shift that is fitted to measured formation enthalpies.", "The states at the Fermi level are averaged over about 0.1 eV.", "The formation energy is relative to fcc Ag, Co's fitted energy and solid I₂.", "Our list of phases has no other structure of this formula, so none was compared.", "r²SCAN+U+rVV10 can choose the wrong magnetic order, or give one to a crystal that really has none."], "caution": "Some of these results are doubtful; see the notes after them.", "structure": {"cell": {"a": 5.948, "c": 11.956}, "sites": [["Ag", "2a", 0, 0, 0], ["Co", "2c", 0, 0.5, 0.25], ["I", "8g", 0.2332, 0.223, 0.3695]], "relaxed_in": "r²SCAN+U+rVV10 (U = 2.3 eV on Co)", "before_relaxation": {"source": "a guess, made by putting other elements into a structure that a learned potential had relaxed, and scaling its cell", "space_group": "I-4", "cell": {"a": 6.513, "c": 11.72}, "sites": [["Ag", "2a", 0, 0, 0], ["Co", "2c", 0, 0.5, 0.25], ["I", "8g", 0.2222, 0.2678, 0.3707]]}}, "values": {"formation_energy_eV_per_atom": -0.147, "energy_above_hull_meV_per_atom": 80, "band_gap_eV": 0.0, "states_at_fermi_level_per_eV_per_atom": 0.79, "unenhanced_sommerfeld_coefficient_mJ_per_K2_per_mol_of_atoms": 1.87, "density_g_per_cm3": 5.3, "volume_Å3_per_atom": 35.25, "magnetic_order": "ferromagnetic", "kind_of_order_is_decided_in_this_method": true, "net_moment_μB_per_formula_unit": 2.16, "formation_energy_with_spin_orbit_eV_per_atom": -0.151, "band_gap_with_spin_orbit_eV": 0.0, "states_at_fermi_level_with_spin_orbit_per_eV_per_atom": 0.79, "dimensions_of_bonding": 3, "is_polar": false, "nearest_neighbours_Å": {"Co–I": 2.58, "Ag–I": 2.77}, "neighbours": {"Ag": "4 I at 2.77 Å [AgI₄ tetrahedron]", "Co": "4 I at 2.58 Å [CoI₄ tetrahedron]", "I": "1 Co at 2.58 Å and 1 Ag at 2.77 Å (Co–I–Ag 104°)"}, "lowest_mixture_of_other_formulas": [{"formula": "CoI2", "space_group": "P-3m1", "share_of_atoms": 0.5, "formation_energy_eV_per_atom": -0.276, "structure_is_from": "the Materials Project"}, {"formula": "AgI", "space_group": "P6_3mc", "share_of_atoms": 0.333, "formation_energy_eV_per_atom": -0.269, "structure_is_from": "the Materials Project"}, {"formula": "I2", "share_of_atoms": 0.167}], "energy_above_that_mixture_meV_per_atom": 80}, "notes_on_the_results": {"notes": ["Through its 4 I, Ag shares corners with 4 Co. Through its 4 I, Co shares corners with 4 Ag.", "Occupations of the d shells' natural orbitals, out of 1 for each spin, with U = 2.3 eV on Co: Co, majority 1.00, 0.99 × 4 and minority 0.99 × 2, 0.16, 0.14 × 2.", "The electrons with a U may settle in several states, and this is the lowest that a search found in this cell.", "The crystal comes out as a metal with its U, which suits insulators: a U favours moments, and an order of charges or orbitals that would open a gap can be missed."]}, "run_times": {"relaxation_and_ground_state": ["The learned potential PET-OMat, first guess at the structure, which DFT may not use (6 atoms): 9 s on 4 vCPUs (Intel Xeon).", "r²SCAN+U+rVV10 single point, 17 runs (6 atoms, spin-polarised): from 15 s (36 k-points) to 65 s (32 k-points, light settings) on 4 vCPUs (Intel Xeon), summing to 9.0 min.", "r²SCAN+U+rVV10 single point, 9 runs (spin-polarised, light settings): from 21 s (12 atoms, 64 k-points) to 3.9 min (24 atoms, 64 k-points) on 16 vCPUs (Intel Xeon), summing to 8.6 min.", "r²SCAN+U+rVV10 search for the lowest filling of the orbitals, 2 runs (6 atoms, 16 k-points, spin-polarised, light settings): 28 s to 7.4 min each on 4 vCPUs (Intel Xeon).", "r²SCAN+U+rVV10 relaxation, 6 runs (spin-polarised): from 20 s (6 atoms, 200 k-points, 2 steps) to 15 min (24 atoms, 256 k-points, 5 steps) on 16 vCPUs (Intel Xeon), summing to 31 min.", "r²SCAN+U+rVV10 single point (6 atoms, 5×5×5 k-mesh, light settings): 24 s on 4 vCPUs (Intel Xeon).", "r²SCAN+U+rVV10 single point with band energies, 2 runs (6 atoms, 1,024 k-points, spin-polarised): 49 s (bands at 42 k-points) and 70 s (bands at 162 k-points) on 16 vCPUs (Intel Xeon).", "r²SCAN+U+rVV10 single point with density of states (6 atoms, 5×5×5 k-mesh, 10×10×10 k-mesh for the density of states, spin-polarised): 22 s on 16 vCPUs (Intel Xeon).", "r²SCAN+U+rVV10+SOC single point with density of states (6 atoms, 5×5×5 k-mesh, 10×10×10 k-mesh for the density of states): 89 s on 16 vCPUs (Intel Xeon).", "Together these used 13 vCPU-hours."]}}